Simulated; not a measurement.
{"formula": "ScCu4Ag", "space_group": "F-43m", "property": "Bader charges", "method": {"name": "r²SCAN, with Bader's analysis of the density", "program": "our DFT code", "known_error": "In our tests on over 100 crystals, our DFT code's and VASP's mean charges of an element differed by 0.01 e in the median, and by about 0.3 e at most, in perchlorates, where our DFT code's match a calculation with all the electrons."}, "notes": ["A Bader charge is not an oxidation state: in a salt it's usually smaller, and in an alloy it also counts how the atoms share the space.", "Our own script averages the atoms' charges, and gives any maximum of the density on a bond between two like atoms of a non-metal or metalloid to those atoms.", "Electrons between the atoms, as in an electride, count as an atom's unless the density has a maximum there."], "values": {"mean_charges_e": {"Sc": 1.61, "Cu": -0.3, "Ag": -0.41}, "mean_basin_volumes_Å3": {"Sc": 10.8, "Cu": 13.4, "Ag": 18.6}}, "structure": {"cell": {"a": 6.929}, "sites": [["Sc", "4a", 0, 0, 0], ["Cu", "16e", 0.6246, 0.6246, 0.6246], ["Ag", "4c", 0.25, 0.25, 0.25]], "relaxed_in": "r²SCAN", "starting_structure": "a calculated one from the Alexandria database"}, "ground_state": {"method": "r²SCAN", "program": "our DFT code", "energy_above_hull_meV_per_atom": 0, "magnetic_order": "none"}, "run_times": {"this_property": ["Our DFT code, r²SCAN single point with Bader charges (6 atoms, 1,024 k-points): 12 s on 4 vCPUs (AMD EPYC)."]}}